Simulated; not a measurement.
{"formula": "IrAuIn3", "space_group": "P2", "property": "electric field gradients and quadrupole couplings", "method": {"name": "r²SCAN", "program": "dft", "known_error": "These runs use's own PAW data, which differ from the ground state's."}, "notes": ["The gradients are for atoms at rest. Vzz is the tensor's principal value of largest size. A coupling is the size of eQVzz/h, for the isotope's tabulated quadrupole moment Q (Stone, IAEA, INDC(NDS)-0833, 2021). A site's number counts its element's sites in the structure's order.", "Spin–orbit coupling is left out, which can move the gradients at and beside Ir, Au and In. In our tests it moved some heavy elements' by next to nothing, and Bi's in Bi₂Se₃ by over half."], "caution": "Some of these results are doubtful; see the notes after them.", "values": {"sites": {"Ir": {"Vzz_1e21_V_per_m2": -8.84, "asymmetry": 0.76, "isotope": "191Ir", "quadrupole_coupling_size_MHz": 174, "highest_NQR_line_MHz": 95.2}, "Au": {"Vzz_1e21_V_per_m2": -28.8, "asymmetry": 0.44, "Vzz_axis": "towards a neighbouring Ir", "isotope": "197Au", "quadrupole_coupling_size_MHz": 380, "highest_NQR_line_MHz": 196}, "In1": {"Vzz_1e21_V_per_m2": -21.1, "asymmetry": 0.19, "isotope": "115In", "quadrupole_coupling_size_MHz": 394, "highest_NQR_line_MHz": 65.5}, "In2": {"Vzz_1e21_V_per_m2": 17.7, "asymmetry": 0.54, "isotope": "115In", "quadrupole_coupling_size_MHz": 330, "highest_NQR_line_MHz": 53.7}, "In3": {"Vzz_1e21_V_per_m2": -28.7, "asymmetry": 0.82, "isotope": "115In", "quadrupole_coupling_size_MHz": 536, "highest_NQR_line_MHz": 84.2}, "In4": {"Vzz_1e21_V_per_m2": 26.1, "asymmetry": 0.18, "isotope": "115In", "quadrupole_coupling_size_MHz": 487, "highest_NQR_line_MHz": 81.0}}}, "structure": {"cell": {"a": 5.173, "b": 5.259, "c": 8.262, "beta": 91.36}, "sites": [["Ir", "2e", 0.2481, 0, 0.2795], ["Au", "2e", 0.379, 0.636, 0.835], ["In", "1a", 0, 0.8951, 0], ["In", "1c", 0.5, 0.1896, 0], ["In", "2e", 0.1337, 0.4906, 0.2778], ["In", "2e", 0.2518, 0.015, 0.6079]], "relaxed_in": "r²SCAN", "starting_structure": "a calculated one from the Alexandria database"}, "ground_state": {"method": "r²SCAN", "program": "dft", "energy_above_hull_meV_per_atom": 106, "magnetic_order": "none"}, "notes_on_the_results": {"notes": ["By Löwdin's projections in the DFT code, Au's d orbitals hold 9.66 electrons, and dxy + dx²−y² − (dxz + dyz)/2 − dz² is +0.01, with z along the axis of Vzz. These counts move charge from anions to cations, so they compare only between sites with like neighbours, and to about 0.03 electron. A positive imbalance makes Vzz more positive, but uneven p orbitals, which aren't counted, often outweigh it.", "The gradient at Au is less sure than the known error says. Those of linear gold(I) were 11 to 38% too small, and those of square-planar gold(III) up to 1.9 mm/s off, most of all where the measured one is near zero.", "The gradient at Ir is less sure than the known error says.", "At Ir, In1, In2, In3 and In4, a coarser mesh of k-points may change the gradient by up to a quarter, or by 0.04 × 10²¹ V/m² where it is small.", "Where the asymmetry is near 1, Vzz's sign and axis say little."]}, "run_times": {"this_property": ["r²SCAN single point with electric field gradients (10 atoms, 1,694 k-points): 2.1 min on 16 vCPUs (Intel Xeon).", "r²SCAN single point with electric field gradients on a coarser k-mesh as a check (10 atoms, 840 k-points): 4.9 min on 4 vCPUs (Intel Xeon).", "r²SCAN single point (10 atoms, 392 k-points): 27 s on 16 vCPUs (AMD EPYC).", "Together these used 61 vCPU-minutes."]}}